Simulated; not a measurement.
{"formula": "VO(PO4)", "space_group": "Pnma", "property": "large polarons", "method": {"name": "r²SCAN, by Fröhlich's model and Feynman's solution of it, from the band masses, the Born charges and the vibrations at Γ", "program": "dft", "known_error": "In our tests on six simple semiconductors and halides, the electrons' coupling lay within 20% of the value that follows from measurements in five (listed by Devreese, arXiv:cond-mat/0004497) and was half of it in CuCl (whose measured phonon we took from memory), and holes, edges of d or f bands and compounds of Pb, Bi or Po weren't tested."}, "notes": ["Masses are in electron masses, at the polar phonons' energy from each band edge, and α is the Fröhlich coupling. The model leaves out short-range forces, which can trap a carrier whatever its α.", "Here k is in the reciprocal vectors of the cell that is given.", "The remaining notes are on the crystal's structure and ground state.", "In our tests on thirteen oxides of pentavalent V, the gap in r²SCAN was from 13% narrower than the measured one to 30% wider, and more often wider."], "structure": {"cell": {"a": 7.654, "b": 6.151, "c": 7.08}, "sites": [["V", "4c", 0.1735, 0.25, 0.232], ["P", "4c", 0.3803, 0.25, 0.618], ["O", "4c", 0.0485, 0.25, 0.9978], ["O", "4c", 0.2177, 0.25, 0.4875], ["O", "4c", 0.3658, 0.25, 0.1545], ["O", "8d", 0.1258, 0.5503, 0.246]], "relaxed_in": "r²SCAN", "starting_structure": "a measured one from the Crystallography Open Database"}, "values": {"electron_frohlich_coupling": 4.58, "electron_polaron_binding_meV": null, "electron_polaron_mass_m_e": null, "hole_frohlich_coupling": 3.32, "hole_polaron_binding_meV": 319, "hole_polaron_mass_m_e": 8.8, "mean_longitudinal_polar_phonon_meV": 92}, "ground_state": {"method": "r²SCAN", "program": "dft", "energy_above_hull_meV_per_atom": 0, "magnetic_order": "none"}, "notes_on_the_results": {"notes": ["ε∞ is 4.12 and ε₀ is 10.9, and 1/ε∞ − 1/ε₀, as a mean over directions, is 0.148. The longitudinal polar modes that screen most lie between 51 and 148 meV.", "Electrons, at a point near k = (0, 0.13, 0): the conductivity mass is 6.9, and α uses ⟨√m⟩² = 6.1. Summed over the polar modes, α is 4.58, and with a mean phonon of 92 meV the length √(ħ/2mω) is 2.6 Å. The polaron is bound by 451 meV, and its mass is 22. The polaron's binding and mass count as no value, and α is rough, since the length is too short for a model that treats the crystal as a continuum. Many carriers would lie further from the edge than the band was followed, so the conductivity mass and the polaron's mass are rough.", "Holes, at the zone-boundary point k = (0, 0, 0.5): the conductivity mass is 3.5, and α uses ⟨√m⟩² = 3.3, over 2 bands. Summed over the polar modes, α is 3.32, and with a mean phonon of 92 meV the length √(ħ/2mω) is 3.6 Å. The polaron is bound by 319 meV, and its mass is 8.8. With the band's anisotropy, the coupling adds to the polaron's mass, to first order, as α = 4.26 would in a round band. The bands' mixing, which is left out, would make the polaron heavier. By direction and band, the masses run from about 1.4 to 13 or more, so one mass stands for them only roughly. So heavy a carrier, with so short a length, may really be a small polaron, which this model doesn't describe. Many carriers would lie further from the edge than the band was followed, so the conductivity mass and the polaron's mass are rough. The band is no ellipsoid, and by a rough estimate its warping could change the polaron's mass by a tenth to a fifth.", "Each band within 0.12 eV of an edge is calculated out to 0.4 Å⁻¹ from it, and interpolated smoothly between the calculated directions. The conductivity mass is from the carriers' mean squared speed in those bands, by Boltzmann's weights. Their kT is set to two fifths of the phonons' energy, so that a parabolic band's current would be carried at that energy.", "For the coupling and the range of masses, a band is taken as a parabola in each direction, which understates α and the polaron's mass where it flattens further out. Where it doesn't reach the phonons' energy, the parabola is fitted where it comes nearest to that, and is rough. In the coupling, a split-off band counts by its Boltzmann factor at 300 K, or is left out if it's over 0.04 eV away and flat in some direction. A polaron's mass is the conductivity mass times the factor that Feynman's whole solution gives for the ellipsoid that best fits its band."]}, "run_times": {"this_property": ["r²SCAN DFPT Γ-point phonons, permittivity and Born charges with their ground state (28 atoms, 48 k-points, further k-points of its own for the field's response): 53 s on 16 vCPUs (AMD EPYC).", "r²SCAN single point with band energies, 2 runs (28 atoms, 36 k-points): 8 s (bands at 56 k-points) and 28 s (bands at 99 k-points) on 16 vCPUs.", "r²SCAN single point with band energies (28 atoms, 36 k-points, bands at 1 k-point): 23 s on 4 vCPUs (Intel Xeon).", "Together these used 25 vCPU-minutes."]}}